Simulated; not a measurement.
{"formula": "Mn3FeO8", "space_group": "R-3m", "property": "relaxed structure and formation energy", "method": {"name": "r²SCAN+U+rVV10 (U = 1.7 eV on Mn and 2.5 eV on Fe)", "program": "dft", "known_error": "On oxides and halides with a U in our tests, it missed measured formation enthalpies by 0.03 eV per atom and volumes by 2% on average. Its competing phases and elements may have used any of our builds. Put on one zero, their energies agreed within 0.13 meV per atom in nine of ten, but about one magnetic run in fifty ended in another state."}, "notes": ["A learned potential took the relaxation's first steps, and DFT finished it. No distortion of lower symmetry was looked for, except any that an order of spins or orbitals brings, so the crystal may be unstable against one.", "The hull is built from a list of measured and predicted phases of these elements, in the same method. Most of those were relaxed by a learned potential and then loosely by DFT, which in a few left the potential's cell as it was.", "The energies of the metals with a U, and of O₂, F₂ and Cl₂, each have a shift that is fitted to measured formation enthalpies.", "A label such as O1 counts that element's sites, in the structure's order.", "The formation energy is relative to Mn's fitted energy, Fe's fitted energy and O₂'s fitted energy.", "In our tests on oxides, the gap in r²SCAN with a U missed measured ones by 0.5 eV on average, and was about as often too wide as too narrow.", "r²SCAN+U+rVV10 can choose the wrong magnetic order, or give one to a crystal that really has none."], "caution": "Some of these results are doubtful; see the notes after them.", "values": {"formation_energy_eV_per_atom": -1.597, "energy_above_hull_meV_per_atom": 147, "band_gap_eV": 1.54, "gap_is_direct": false, "least_direct_gap_eV": 1.88, "density_g_per_cm3": 4.65, "volume_Å3_per_atom": 10.38, "magnetic_order": "ferromagnetic", "kind_of_order_is_decided_in_this_method": false, "net_moment_μB_per_formula_unit": 11.0, "dimensions_of_bonding": 2, "is_polar": false, "nearest_neighbours_Å": {"Fe–O": 1.89, "Mn–O": 1.9}, "neighbours": {"Mn": "6 O at 1.90 Å [MnO₆ octahedron, angles 82 to 98°]", "Fe": "6 O at 1.89 Å [FeO₆ octahedron, angles 83 to 97°]", "O1": "3 Mn at 1.90 Å", "O2": "1 Fe at 1.89 Å and 2 Mn at 1.90 Å"}, "shortest_distances_of_other_pairs_Å": {"Mn–Mn": 2.85, "Mn–Fe": 2.85}, "lowest_mixture_of_other_formulas": [{"formula": "MnO2", "space_group": "P4_2/mnm", "share_of_atoms": 0.75, "formation_energy_eV_per_atom": -1.849, "structure_is_from": "the Materials Project"}, {"formula": "Fe2O3", "space_group": "R-3c", "share_of_atoms": 0.208, "formation_energy_eV_per_atom": -1.715, "structure_is_from": "the Materials Project"}, {"formula": "O2", "share_of_atoms": 0.042}], "energy_above_that_mixture_meV_per_atom": 147}, "structure": {"cell": {"a": 5.709, "c": 13.243}, "sites": [["Mn", "9d", 0.5, 0, 0.5], ["Fe", "3b", 0, 0, 0.5], ["O", "6c", 0, 0, 0.238], ["O", "18h", 0.1675, 0.8325, 0.0951]], "relaxed_in": "r²SCAN+U+rVV10 (U = 1.7 eV on Mn and 2.5 eV on Fe)", "before_relaxation": {"source": "a calculated one from the Alexandria database", "space_group": "R-3m", "cell": {"a": 5.896, "c": 14.837}, "sites": [["Mn", "9d", 0.5, 0, 0.5], ["Fe", "3b", 0, 0, 0.5], ["O", "6c", 0, 0, 0.2316], ["O", "18h", 0.1631, 0.8369, 0.102]]}}, "notes_on_the_results": {"notes": ["Through its 6 O, Mn shares edges with 4 Mn and 2 Fe. Through its 6 O, Fe shares edges with 6 Mn.", "The strongest bonds, judged by their lengths, form layers, and the shortest contact between those is O–O at 3.01 Å.", "Another structure of this formula, one from the Materials Project in space group P6_3mc, lies 32 meV per atom below the crystal. That structure has a formation energy of −1.629 eV per atom and 10.2 Å³ per atom, and is listed with 24 atoms in its primitive cell. On its own mesh of k-points, that structure's gap is zero in r²SCAN+U+rVV10 (a full calculation may find another magnetic order, and a gap that differs by about 1 eV).", "The magnetic order is undecided, since the lowest states are too close to rank with confidence.", "The gap depends on the order: in r²SCAN+U+rVV10 and on the same k-points, another state, with opposed spins and no net moment, has a gap that is 0.23 eV wider.", "Occupations of the d shells' natural orbitals, out of 1 for each spin, with U = 2.5 eV on Fe and 1.7 eV on Mn: Mn, majority 0.99 × 3, 0.51 × 2 and minority 0.33, 0.32, 0.11 × 2, 0.10; Fe, majority 0.99 × 3, 0.57, 0.55 and minority 0.99, 0.38, 0.32, 0.12, 0.11.", "The electrons with a U may settle in several states, and this is the lowest that a search found in this cell. The orbitals with a U have less symmetry than the starting structure, and the atoms were free to follow.", "The band gap runs from the top of the valence bands at the zone-boundary point k = (0, 0.5, 1) in the minority spin to the bottom of the conduction bands at the zone-boundary point k = (0, 0.5, 1) in the other. The least direct gap within one spin lies at a point near k = (0, 0.45, 0.9). Here k is in the reciprocal axes of the conventional cell."]}, "run_times": {"relaxation_and_ground_state": ["The learned potential PET-OMat, first guess at the structure, which DFT may not use (12 atoms): 10 s on 4 vCPUs (AMD EPYC).", "r²SCAN+U+rVV10 single point, 33 runs (12 atoms): from 8 s (48 k-points, light settings) to 32 s (80 k-points, spin-polarised) on 4 vCPUs (AMD EPYC), summing to 8.2 min.", "r²SCAN+U+rVV10 single point, 15 runs (spin-polarised, light settings): from 6 s (12 atoms, 144 k-points) to 17 s (24 atoms, 30 k-points) on 16 vCPUs (AMD EPYC), summing to 2.9 min.", "r²SCAN+U+rVV10 search for the lowest filling of the orbitals, 5 runs (12 atoms, spin-polarised, light settings): from 12 s to 4.5 min (both of those: 3×3×3 k-mesh) on 4 vCPUs (AMD EPYC), summing to 10 min.", "r²SCAN+U+rVV10 relaxation, 10 runs (spin-polarised): from 9 s (12 atoms, 4×4×4 k-mesh, 2 steps) to 50 s (12 atoms, 294 k-points, 10 steps) on 16 vCPUs (AMD EPYC), summing to 3.9 min.", "r²SCAN+U+rVV10 single point (12 atoms, 80 k-points, spin-polarised): 23 s on 4 vCPUs (AMD EPYC).", "r²SCAN+U+rVV10 single point with band energies, 3 runs (12 atoms, 384 k-points, spin-polarised): from 16 s (bands at 12 k-points) to 18 s (bands at 150 k-points) on 16 vCPUs (AMD EPYC), summing to 51 s.", "Together these used 3.3 vCPU-hours."]}}